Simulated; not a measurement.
{"formula": "CaLa", "space_group": "P-3m1", "property": "electric field gradients and quadrupole couplings", "method": {"name": "r²SCAN", "program": "dft", "known_error": "These runs use the DFT code's usual PAW data, as the ground state did."}, "notes": ["The gradients are for atoms at rest. Vzz is the tensor's principal value of largest size. A coupling is the size of eQVzz/h, for the isotope's tabulated quadrupole moment Q (Stone, IAEA, INDC(NDS)-0833, 2021).", "The gradients are those of the magnetic state, whose order, uneven filling of the orbitals or slight distortion can give a site a gradient or an asymmetry that the structure's symmetry forbids. Where it makes a site's atoms differ, the largest is given. An NQR line leaves out the hyperfine field of that order, which would split it.", "The remaining notes are on the crystal's structure and ground state.", "r²SCAN can give a metal moments that are too large, or that the real one lacks, and can choose the wrong order."], "caution": "Some of these results are doubtful; see the notes after them.", "structure": {"cell": {"a": 3.865, "c": 12.723}, "sites": [["Ca", "2d", "1/3", "2/3", 0.129], ["La", "2d", "1/3", "2/3", 0.6173]], "relaxed_in": "r²SCAN", "starting_structure": "a calculated one from the Alexandria database"}, "values": {"sites": {"Ca": {"Vzz_1e21_V_per_m2": -0.36, "asymmetry": 0.0, "isotope": "43Ca", "quadrupole_coupling_size_MHz": 0.351, "highest_NQR_line_MHz": 0.075}, "La": {"Vzz_1e21_V_per_m2": -0.47, "asymmetry": 0.0, "Vzz_axis": "along c", "isotope": "139La", "quadrupole_coupling_size_MHz": 2.35, "highest_NQR_line_MHz": 0.505}}}, "ground_state": {"method": "r²SCAN", "program": "dft", "energy_above_hull_meV_per_atom": null, "magnetic_order": "ferromagnetic"}, "notes_on_the_results": {"notes": ["At Ca, a coarser mesh of k-points may change the gradient by up to a quarter, or by 0.04 × 10²¹ V/m² where it is small.", "The remaining notes are on the crystal's structure and ground state.", "We don't give the energy above the hull, which is in doubt."]}, "run_times": {"this_property": ["r²SCAN single point with electric field gradients (4 atoms, 7,569 k-points, spin-polarised): 4.5 min on 16 vCPUs (Intel Xeon).", "r²SCAN single point with electric field gradients on a coarser k-mesh as a check (4 atoms, 3,024 k-points, spin-polarised): 2.5 min on 4 vCPUs (Intel Xeon).", "Together these used 81 vCPU-minutes."]}}